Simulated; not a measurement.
{"formula": "Y3Pd5Si", "space_group": "Imma", "property": "optical response and colour of a metal", "method": {"name": "r²SCAN", "program": "dft", "known_error": "In our tests on 21 metals, its reflectance near 633 nm missed the measured one by 4 percentage points in the median, but by 19 to 28 in copper, TiN and AuAl₂, and in an earlier test by 38 in VN."}, "notes": ["The spectrum is that of independent particles, without local fields or spin–orbit coupling. The free electrons' damping isn't calculated, but taken as 0.1 eV. The transitions between bands are smeared by 0.1 eV, and their lifetimes, which would smooth peaks and dips, are left out.", "A reflectance is a flat surface's at normal incidence, and the colour is that of its mirror reflection in daylight. They and ε are means over polarisations. The film is free-standing and has that mean ε, and the sunlight is AM1.5G. The sphere is far smaller than the wavelength, and a value for a range is a mean over photon energy.", "The lowest plasmon is taken as the first energy at which ε₁ rises through zero with an ε₂ under 2, or under 5 if that zero is sharp. The strongest peak of energy loss can lie far higher. Over 8 eV ε₁ often grazes zero, so the plasmon can be many eV wide, and another zero could have counted. Its energy hasn't been tested against measurement."], "values": {"unscreened_plasma_energy_of_free_electrons_eV": 2.97, "least_unscreened_plasma_energy_over_polarisations_eV": 2.42, "polarisation_of_plasmon_and_onset": "along a", "lowest_plasmon_eV": 11.13, "interband_onset_eV": null, "reflectance_percent": {"450 nm": 43, "550 nm": 48, "633 nm": 53, "650 nm": 54}, "permittivity_at_633_nm": {"ε1": -2.5, "ε2": 16}, "interband_ε2": {"0.5 eV": 80, "0.75 eV": 51, "1 eV": 31, "1.25 eV": 24, "1.5 eV": 20, "2 eV": 15, "3 eV": 11, "5 eV": 6.9}, "plasmonic_quality_−ε1/ε2_at_633_nm": 0.16, "colour_CIELAB": {"L*": 75, "a*": 2, "b*": 6, "C*": 7}, "sunlight_absorbed_by_an_opaque_piece_percent": 44, "daylight_through_a_10_nm_film_percent": 32, "width_of_hyperbolic_range_eV": 0.0, "absorption_of_a_small_sphere_in_water_um2_per_um3": {"400 to 700 nm": 20, "700 to 1350 nm": 6.5}, "mean_interband_ε2_from_800_to_2500_nm": 37}, "structure": {"cell": {"a": 7.282, "b": 12.581, "c": 7.47}, "sites": [["Y", "4e", 0, 0.25, 0.6419], ["Y", "8h", 0, 0.05, 0.2755], ["Pd", "4c", 0.25, 0.25, 0.25], ["Pd", "16j", 0.2044, 0.1069, 0.9382], ["Si", "4e", 0, 0.25, 0.0357]], "relaxed_in": "r²SCAN", "starting_structure": "a guess, made by putting other elements into another crystal's structure, and relaxing or resizing it with learned potentials"}, "ground_state": {"method": "r²SCAN", "program": "dft", "energy_above_hull_meV_per_atom": 0, "magnetic_order": "none"}, "notes_on_the_results": {"notes": ["The free electrons' plasma energy is 2.97 eV (3.7 along a, 2.4 along b and 2.6 along c). The plasmon is given for light polarised along a, where the crystal conducts best. That polarisation's ε₁ first rises through zero at 2.82 eV, but with an ε₂ of 11 that is too damped to count as a plasmon. The lowest zero that is sharp, or has little loss, is the plasmon at 11.13 eV.", "For light polarised along a, the ε₂ of the transitions between bands is already over 1 at 0.3 eV, the lowest energy that is looked at, so no onset is given. A clear window, in which it stays under 1 just above the plasmon, is looked for only where the plasmon lies under 5 eV.", "At 633 nm, depending on the polarisation, it reflects 53% along a, 57% along b and 50% along c, a contrast of 7 points.", "The absorption of a small sphere of it in water has no strong, clear peak between 0.5 and 5 eV, but rises to 68 μm² per μm³ by 5 eV. The sphere's plasmon needs ε₁ near −3.5 and a small ε₂.", "From 2.28 eV to 3.74 eV, ε₁ is negative for one polarisation and positive for another, and that is the widest of several such stretches. But to count as hyperbolic it has to be larger in size than ε₂ in both, and no such range is 0.05 eV wide. Within that stretch it comes nearest at 2.44 eV, where ε is −0.79 + 13i along a, −1.8 + 13i along b and 1.4 + 9.8i along c."]}, "run_times": {"this_property": ["r²SCAN single point with independent-particle optics (18 atoms, 180 k-points, 90-point k-mesh for the optics, 308 bands, k·p interpolation between the k-points): 69 s on 16 vCPUs (AMD EPYC)."]}}